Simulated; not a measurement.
{"formula": "Sr4Fe3O10", "space_group": "I4/mmm", "property": "magnetocrystalline anisotropy and orbital moments", "method": {"name": "r²SCAN with spin–orbit coupling, by second variation with a local stand-in for r²SCAN's exchange–correlation kernel in the spins' response", "program": "dft", "known_error": "On 20 ferromagnetic metals in our tests, given their measured structures and orders, it had the measured easy direction for 15 and the anisotropy constant within a factor of two for 10, but another order can reverse its sign."}, "notes": ["These values belong to the calculated collinear order, which may well not be the real one, and another order would have others.", "The finest k-mesh has 1,600 points, with 119 empty bands and a smearing of 0.1 eV.", "An element's sites are numbered as they come in the structure.", "The remaining notes are on the crystal's structure and ground state.", "r²SCAN+U can choose the wrong magnetic order, or give one to a crystal that really has none."], "caution": "The crystal's structure or ground state is in some doubt; see the notes after the results.", "values": {"anisotropy_constant_MJ_per_m3": null}, "structure": {"cell": {"a": 3.854, "c": 27.803}, "sites": [["Sr", "4e", 0, 0, 0.2985], ["Sr", "4e", 0, 0, 0.4315], ["Fe", "2a", 0, 0, 0], ["Fe", "4e", 0, 0, 0.1395], ["O", "4c", 0, 0.5, 0], ["O", "4e", 0, 0, 0.0704], ["O", "4e", 0, 0, 0.2086], ["O", "8g", 0, 0.5, 0.1386]], "relaxed_in": "r²SCAN+U (U = 2.5 eV on Fe)", "starting_structure": "a calculated one from the Alexandria database"}, "ground_state": {"method": "r²SCAN+U", "program": "dft", "energy_above_hull_meV_per_atom": 0, "magnetic_order": "ferromagnetic", "kind_of_order_is_decided_in_this_method": false}, "notes_on_the_results": {"notes": ["None of the figures below is given as a value, since it is an oxide or a halide that comes out as a metal, which is often false and then spoils the anisotropy.", "Spin–orbit coupling is added to the collinear state by second variation. In r²SCAN the spin moments within atomic spheres are Fe1 3.32, Fe2 3.18, O1 0.15, O2 0.11, O3 0.10, O4 0.13 μB. This calculation leaves out the U, so its moments and gap differ from the ground state's. The net spin moment gives μ₀M = 0.67 T.", "The spins come out lying in the plane at right angles to c. Along c they cost 0.0320 meV per magnetic atom more, so K = −0.075 MJ/m³, to within about 0.031 from the k-points and their smearing.", "Orbital moments within atomic spheres, in second variation, with the spins along c and then along a, and positive where parallel to the atom's spin: Fe1 0.008 and 0.010; Fe2 0.013 and 0.008; O1 0.003 and 0.001; O2 −0.001 and 0.003; O3 0.000 and 0.002; O4 0.003 and 0.001 μB.", "The remaining notes are on the crystal's structure and ground state.", "The magnetic order is undecided, since the lowest states are too close to rank with confidence.", "The Fe ions lie on a symmetry axis and, by a rough count from the net moment, may have their d level partly filled, and no run started from a Jahn–Teller distortion that alternates from ion to ion. So r²SCAN+U could have missed a gap that needs such a distortion, or an order of the orbitals or charges.", "The crystal comes out as a metal with its U, which suits insulators: a U favours moments, and an order of charges or orbitals that would open a gap can be missed."]}, "run_times": {"this_property": ["r²SCAN single point with force-theorem magnetic anisotropy, 2 runs (17 atoms, 200 k-points, spin-polarised): 38 s and 88 s (1,600-point k-mesh for the non-self-consistent bands) on 16 vCPUs (AMD EPYC).", "pymatgen, Ewald sums of magnetic dipoles: 1 s on 4 vCPUs (AMD EPYC).", "Together these used 34 vCPU-minutes."]}}